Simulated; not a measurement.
{"formula": "Sr2ZnBiN", "space_group": "P2_1/m", "property": "infrared spectrum", "method": {"name": "r²SCAN+rVV10, from the harmonic vibrations at Γ and the Born charges, with the response to a field in r²SCAN", "program": "dft", "known_error": "In our tests of r²SCAN on 200 measured infrared and Raman lines of 41 crystals, half of the frequencies were within 1.6% and nine in ten within 7%, soft ones worst, but no intensity was compared with a measurement."}, "notes": ["By symmetry, the optical modes are 10Ag + 5Bg, seen in Raman spectra alone; and 4Au + 8Bu, seen in infrared spectra alone.", "Only a few kinds of bond are examined in naming a mode's motion, so it may also stretch others.", "The lines are at their harmonic, transverse frequencies. Stability away from Γ wasn't calculated. Intensities are areas, averaged over directions and for a mole of the formula as it's written. A relative one has the largest as 100, and is null where symmetry forbids the line. Brackets give the direction of the field that is absorbed. Only the main shares of the kinetic energy are given.", "The values leave out spin–orbit coupling.", "The remaining notes are on the crystal's structure and ground state.", "Without spin–orbit coupling, the gap in r²SCAN+rVV10 of a compound of Pb, Bi or Po can be far wider than the real one, as it is in PbTe and Bi₂Te₃.", "With spin–orbit coupling a gap in r²SCAN+rVV10 is usually too narrow, so it needn't be nearer the real one than the gap without."], "structure": {"cell": {"a": 7.15, "b": 4.231, "c": 8.881, "beta": 108.7}, "sites": [["Sr", "2e", 0.1925, 0.25, 0.3654], ["Sr", "2e", 0.1936, 0.25, 0.969], ["Zn", "2e", 0.555, 0.25, 0.7622], ["Bi", "2e", 0.686, 0.25, 0.303], ["N", "2e", 0.834, 0.25, 0.8332]], "relaxed_in": "r²SCAN+rVV10", "starting_structure": "a guess, made by putting other elements into another crystal's structure, and relaxing or resizing it with learned potentials"}, "values": {"infrared_active_lines": 12, "strongest_line_cm-1": 596, "its_intensity_km_per_mol": 1562, "total_intensity_km_per_mol": 3618, "highest_polar_longitudinal_frequency_cm-1": 656, "lines": [{"frequency_cm-1": 50, "symmetry": "Ag", "relative_intensity": null, "raman_active": true, "kinetic_energy": "Bi 40%, Sr 32%, Zn 26%"}, {"frequency_cm-1": 56, "symmetry": "Ag", "relative_intensity": null, "raman_active": true, "kinetic_energy": "Bi 88%"}, {"frequency_cm-1": 63, "symmetry": "Bg", "relative_intensity": null, "raman_active": true, "kinetic_energy": "Bi 75%, Zn 18%"}, {"frequency_cm-1": 80, "symmetry": "Bu (⊥ b)", "relative_intensity": 1, "raman_active": false, "kinetic_energy": "Bi 44%, Zn 31%, Sr 23%"}, {"frequency_cm-1": 83, "symmetry": "Bg", "relative_intensity": null, "raman_active": true, "kinetic_energy": "Sr 91%"}, {"frequency_cm-1": 84, "symmetry": "Ag", "relative_intensity": null, "raman_active": true, "kinetic_energy": "Bi 44%, Zn 30%, Sr 26%"}, {"frequency_cm-1": 89, "symmetry": "Au (∥ b)", "relative_intensity": 0, "raman_active": false, "kinetic_energy": "Sr 98%"}, {"frequency_cm-1": 95, "symmetry": "Au (∥ b)", "relative_intensity": 6, "raman_active": false, "kinetic_energy": "Sr 60%, Bi 38%"}, {"frequency_cm-1": 97, "symmetry": "Bu (⊥ b)", "relative_intensity": 3, "raman_active": false, "kinetic_energy": "Sr 78%"}, {"frequency_cm-1": 107, "symmetry": "Bu (⊥ b)", "relative_intensity": 7, "raman_active": false, "kinetic_energy": "Sr 50%, Bi 49%"}, {"frequency_cm-1": 109, "symmetry": "Bg", "relative_intensity": null, "raman_active": true, "kinetic_energy": "Sr 95%"}, {"frequency_cm-1": 113, "symmetry": "Ag", "relative_intensity": null, "raman_active": true, "kinetic_energy": "Sr 89%"}, {"frequency_cm-1": 125, "symmetry": "Ag", "relative_intensity": null, "raman_active": true, "kinetic_energy": "Sr 57%, Zn 39%"}, {"frequency_cm-1": 127, "symmetry": "Bu (⊥ b)", "relative_intensity": 3, "raman_active": false, "kinetic_energy": "Sr 58%, Zn 41%"}, {"frequency_cm-1": 136, "symmetry": "Ag", "relative_intensity": null, "raman_active": true, "kinetic_energy": "Sr 84%"}, {"frequency_cm-1": 159, "symmetry": "Bu (⊥ b)", "relative_intensity": 0, "raman_active": false, "kinetic_energy": "Sr 87%"}, {"frequency_cm-1": 163, "symmetry": "Ag", "relative_intensity": null, "raman_active": true, "kinetic_energy": "Sr 78%, Zn 17%"}, {"frequency_cm-1": 175, "symmetry": "Au (∥ b)", "relative_intensity": 6, "raman_active": false, "kinetic_energy": "Zn 83%", "motion": "shifts ZnN groups"}, {"frequency_cm-1": 178, "symmetry": "Bg", "relative_intensity": null, "raman_active": true, "kinetic_energy": "Zn 77%, Bi 15%", "motion": "shifts ZnN groups"}, {"frequency_cm-1": 203, "symmetry": "Ag", "relative_intensity": null, "raman_active": true, "kinetic_energy": "Zn 63%, Sr 23%", "motion": "shifts ZnN groups"}, {"frequency_cm-1": 216, "symmetry": "Au (∥ b)", "relative_intensity": 62, "raman_active": false, "kinetic_energy": "N 97%", "motion": "turns ZnN groups"}, {"frequency_cm-1": 218, "symmetry": "Bu (⊥ b)", "relative_intensity": 3, "raman_active": false, "kinetic_energy": "Zn 67%, Sr 21%", "motion": "shifts ZnN groups"}, {"frequency_cm-1": 231, "symmetry": "Bg", "relative_intensity": null, "raman_active": true, "kinetic_energy": "N 97%", "motion": "turns ZnN groups"}, {"frequency_cm-1": 269, "symmetry": "Bu (⊥ b)", "relative_intensity": 40, "raman_active": false, "kinetic_energy": "N 92%", "motion": "turns ZnN groups"}, {"frequency_cm-1": 274, "symmetry": "Ag", "relative_intensity": null, "raman_active": true, "kinetic_energy": "N 94%", "motion": "turns ZnN groups"}, {"frequency_cm-1": 596, "symmetry": "Bu (⊥ b)", "relative_intensity": 100, "raman_active": false, "kinetic_energy": "N 90%", "motion": "stretches Zn–N"}, {"frequency_cm-1": 617, "symmetry": "Ag", "relative_intensity": null, "raman_active": true, "kinetic_energy": "N 91%", "motion": "stretches Zn–N"}]}, "ground_state": {"method": "r²SCAN+rVV10", "program": "dft", "energy_above_hull_meV_per_atom": 0, "magnetic_order": "none"}, "notes_on_the_results": {"notes": ["The Born charges, as means over directions and each element's atoms, are 2.44 for Sr, 1.45 for Zn, −2.63 for Bi and −3.70 for N. A line's dipole needn't follow from the mean Born charges, since their principal values run from 0.08 to 2.54 for Zn, from −3.45 to −2.07 for Bi and from −4.65 to −2.87 for N."]}, "run_times": {"this_property": ["r²SCAN+rVV10 finite-difference Γ-point phonons with their ground state (10 atoms, 144 k-points): 1.7 min on 16 vCPUs (AMD EPYC).", "r²SCAN DFPT permittivity and Born charges with their ground state (10 atoms, 144 k-points, 686-point k-mesh for the density and further k-points of its own for the field's response): 3.5 min on 16 vCPUs (AMD EPYC).", "Together these used 84 vCPU-minutes."]}}